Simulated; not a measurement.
{"title": "On fluorinated wurtzite ZnO(10-10), with 11.9 F per nm², one Zn atom takes 1 dmae in exchange for the surface's halide", "sort": "ligand exchange", "process": "A model of a step in thermal atomic layer etching. Materials and reagents are varied systematically, so this pair needn't be a known or workable etch.", "surface": "fluorinated wurtzite ZnO(10-10), with 11.9 F per nm². The reacting atom is one of the top Zn atoms, chosen for its bonds to F. It starts with 4 F and 1 O as neighbours, of which no F is terminal.", "notation": "Each energy is that of its equation's right side less the left, so it's negative where energy is released. What isn't in square brackets is a gas. dmae is 2-dimethylaminoethoxide.", "series": [{"series": "On fluorides and fluorinated surfaces, a metal atom takes 1 dmae in exchange for the surface's halide", "what_changes": "the surface", "here": "fluorinated wurtzite ZnO(10-10), with 11.9 F per nm²"}, {"series": "On fluorinated wurtzite ZnO(10-10), with 11.9 F per nm², one Zn atom takes 1 of an anionic ligand in exchange for the surface's halide", "what_changes": "the ligand", "here": "dmae"}, {"series": "On fluorinated wurtzite ZnO(10-10), with 11.9 F per nm², one Zn atom takes one dmae after another", "what_changes": "their number", "here": 1}], "method": {"slab": "The slab was cut from the bulk crystal, with 4 bilayers, of which the lowest 2 are held. Some of the top layer's O were each exchanged for two F, at places that were sought with the learned potential PET-MAD and ranked in r²SCAN+rVV10. That layer is an oxyfluoride, with about a quarter of the F below the surface. Its back has the same ending, which is held too. For this record DFT relaxed all but the 72 held atoms of the slab's 144 (Zn₆₄O₄₈F₃₂), in a periodic cell of 12.23 by 12.23 Å at 116° (1.34 nm²) that is 32.5 Å high.", "dft": "Plane-wave PAW DFT in our DFT code, with a cutoff of 570 eV (around which the plane waves fade out), the Γ point alone, Gaussian smearing of 0.02 eV and a dipole correction. Each gas is one molecule in a box, at the same cutoff. Structures were converged on r²SCAN+rVV10's own forces, to 0.03 eV/Å unless a doubt says otherwise, by our optimiser, in which a learned potential only chooses the next point. Each energy is then a single point with a search for lower electronic states, magnetic ones included. The values in HSE06-D3(BJ), rev-vdW-DF2, RPBE and ωB97M-V are such single points on r²SCAN+rVV10's structures, and not those methods' own minima or saddles. RPBE has no dispersion term, so can put a state that dispersion binds, as it does a large adsorbed molecule, far too high.", "search": "Each changed surface was searched with the potential PET-MAD-S 1.6, learned from r²SCAN without spin, with D3(BJ) added, in 144 to 624 relaxations from random starts, short hot dynamics, ligands placed anew and hops of anions. Only forms in which every ligand is whole and bonded to the reacting atom, and no other metal atom has moved by over 1.6 Å, were counted. Those counts include a deeper search, from new starts and with more moves of anions, for the surface without its Zn atom and 2 F. The vacancy was also searched without the limit on moves, which gained 0.1 eV at most. More starts were then made from these states' forms and their relatives' (with other ligands, or more or fewer, on this slab or a like one), and most were first relaxed and ranked with a second learned potential. Such a start led DFT to the given form of [the surface with 1 dmae on its Zn atom and 1 F fewer]. This record's counts and times leave out that ranking, and the starts that weren't kept. Molecules' shapes and spins were searched with the learned potential OrbMol-v2. DFT relaxed the lowest one or few of each, and its own lowest is given. A lower form may exist."}, "known_errors": ["This sort missed our check against the temperatures at which chlorosilanes and TiCl₄ begin to etch fluoride powders, which tests only an order. Over 17 cases, the energy of an atom's whole removal from one flat face in r²SCAN+rVV10 put 28 of 38 like pairs (74%) in the measured order, where the mark was 75% and chance gives 50%. Those cases rest on seven slabs, and no other ligand or sort of surface was tested.", "A search with twice the effort and another seed led DFT to a form of one of the changed surfaces over 0.1 eV lower in 11 of 46 repeated cases (by up to 1.33 eV). Those repeats were made without any deeper search. On halides, slabs with 1.5 to 2.1 times the atoms changed 12 cases' energies by 0.076 eV on average (2.1% of their mean size), and by at most 0.22. VASP, on the same structures and where it found the same total moments, changed 26 cases' energies by 0.035 eV on average (1.3% of their mean size), and by at most 0.18. A finer k-mesh changed 24 cases' energies by 0.007 eV on average (0.2% of their mean size), and by at most 0.08.", "With two or more ligands on the atom, one search alone can miss a far lower form. ", "Molecules and crystals passed our check of the changes between like cases, against measured or tabulated enthalpies, which include the vibrations that these energies lack. r²SCAN+rVV10's mean errors, with their shares of the enthalpies' mean size, were 0.17 eV (5%) for 19 sublimations of halides, 0.10 eV (9%) for 13 gaseous dimers and adducts, 0.31 eV (33%) for 9 gas reactions that each exchange two to four F for Cl (half of it from InF₃ alone) and 0.33 eV (35%) for 4 reactions that form gaseous acetylacetonates. In the first two groups its values mostly lie above the enthalpies. On r²SCAN+rVV10's structures the four shares were 4, 8, 50 and 52% in HSE06-D3(BJ); 11, 10, 39 and 46% in rev-vdW-DF2; 43, 42, 41 and 53% in RPBE; 4, 5, 35 and 24% in ωB97M-V.", "Energies are electronic ones, extrapolated to no smearing, with no zero-point, thermal or entropy terms and no spin–orbit coupling. They hold for this slab and coverage, and the slab's size wasn't varied for this case.", "These are differences between minima. No barrier was calculated, nor any decomposition of the ligands, and each gas is the one written molecule, though some would condense or form larger ones."], "values": [{"quantity": "energy to take up the last ligand from its acid", "definition": "[the starting surface] + Hdmae → [the surface with 1 dmae on its Zn atom and 1 F fewer] + HF", "eV": {"r²SCAN+rVV10": -1.29, "HSE06-D3(BJ)": -1.03, "rev-vdW-DF2": -0.97, "ωB97M-V": -1.28}}, {"quantity": "energy for the atom to leave with its ligands", "definition": "[the surface with 1 dmae on its Zn atom and 1 F fewer] → [the surface without its Zn atom and 2 F] + ZnF(dmae)", "eV": {"r²SCAN+rVV10": 3.69, "HSE06-D3(BJ)": 3.32, "rev-vdW-DF2": 2.93, "ωB97M-V": 3.66}}, {"quantity": "energy for the atom to leave as its plain halide", "definition": "[the starting surface] → [the surface without its Zn atom and 2 F] + ZnF₂", "eV": {"r²SCAN+rVV10": 2.76, "HSE06-D3(BJ)": 2.6, "rev-vdW-DF2": 2.21, "RPBE": 1.41, "ωB97M-V": 2.68}, "agreement": "The 4 methods with dispersion agree on the sign, and span 0.55 eV, or 20% of r²SCAN+rVV10's value. RPBE, without dispersion, has the same sign as r²SCAN+rVV10."}, {"quantity": "energy of the whole removal from this site", "definition": "[the starting surface] + Hdmae → [the surface without its Zn atom and 2 F] + ZnF(dmae) + HF", "eV": {"r²SCAN+rVV10": 2.41, "HSE06-D3(BJ)": 2.29, "rev-vdW-DF2": 1.95, "RPBE": 1.37, "ωB97M-V": 2.38}, "agreement": "The 4 methods with dispersion agree on the sign, and span 0.46 eV, or 19% of r²SCAN+rVV10's value. RPBE, without dispersion, has the same sign as r²SCAN+rVV10."}], "notes": ["With 1 dmae, 1 of the surface's own O has changed site. That state's energy includes this, on which the methods can differ much.", "With 1 dmae, the Zn atom has moved 4.4 Å from its site, and is already partly removed.", "Around the vacancy, 1 of the surface's own O has changed site. That state's energy includes this, on which the methods can differ much."], "states": {"about": "All of these are r²SCAN+rVV10's, unless a key names another method. An atom's number is its place in the cell, and a bonded neighbour is any atom within about 1.3 times the sum of the covalent radii. A slab's gap and edges are those of the whole thin slab at its k-points, surface states and underside included, so they aren't the material's own. Where a molecule has no bound empty level, its LUMO is a state of its box. The dipole is the whole cell's, and is positive where its positive end is on top. Numbers differ from state to state. Positions are those of the reacting atom, its ligands and their bonded neighbours, or of the atoms around a vacancy, with the vacuum along +z.", "each": [{"state": "the starting surface", "formula": "Zn₆₄O₄₈F₃₂", "bonded_neighbours_Å": {"Zn131": "F139 1.92, F144 1.94, F122 2.08, F107 2.23, O117 2.01"}, "bonds_that_tie_it_to_the_surface_Å": {"Zn131": [1.92, 1.94, 2.01, 2.08, 2.23]}, "bader_charges_e": {"Zn131": 1.46}, "gap_eV": {"r²SCAN+rVV10": 1.79, "HSE06-D3(BJ)": 3.08}, "band_edges_from_the_vacuum_eV": {"r²SCAN+rVV10": {"highest_filled": -7.93, "lowest_empty": -6.14}, "HSE06-D3(BJ)": {"highest_filled": -8.88, "lowest_empty": -5.8}}, "dipole_e_Å": -0.04, "positions_Å": "F107 -1.09 4.79 15.83; O117 0.61 7.13 16.27; F122 1.87 4.48 16.88; Zn131 0.19 5.58 17.47; F139 -0.90 4.21 18.26; F144 0.99 6.71 18.82"}, {"state": "the surface with 1 dmae on its Zn atom and 1 F fewer", "formula": "Zn₆₄C₄H₁₀NO₄₉F₃₁", "other_starts_relaxed_by_dft_lie_higher_by_eV": [0.31, 0.32, 0.34, 0.53], "bonded_neighbours_Å": {"Zn131": "O126 1.89, O144 2.08, F143 1.96, N147 1.99"}, "bonds_that_tie_it_to_the_surface_Å": {"Zn131": [1.89, 1.96]}, "ligands'_bonds_to_metal_atoms_Å": ["dmae: O144–Zn130 2.03, O144–Zn131 2.08, O144–Zn133 2.26, N147–Zn131 1.99"], "bader_charges_e": {"Zn131": 1.29, "O144": -1.2, "N147": -1.07, "sum over the ligands": -0.46}, "gap_eV": {"r²SCAN+rVV10": 1.83, "HSE06-D3(BJ)": 3.12}, "band_edges_from_the_vacuum_eV": {"r²SCAN+rVV10": {"highest_filled": -5.76, "lowest_empty": -3.93}, "HSE06-D3(BJ)": {"highest_filled": -6.64, "lowest_empty": -3.52}}, "dipole_e_Å": 1.62, "positions_Å": "O126 -0.74 9.96 17.06; Zn130 3.40 11.11 17.37; Zn131 0.17 9.83 18.72; Zn133 2.23 8.38 17.38; F143 0.68 7.95 18.54; O144 2.21 10.19 18.74; C145 2.53 10.23 20.13; C146 1.42 10.95 20.88; N147 0.10 10.30 20.65; C148 -1.00 11.21 21.05; C149 -0.02 9.04 21.41; H150 3.46 10.79 20.28; H151 2.68 9.21 20.50; H152 1.63 10.98 21.96; H153 1.35 11.97 20.51; H154 -0.94 11.42 22.12; H155 -0.93 12.14 20.48; H156 -1.95 10.74 20.81; H157 -0.99 8.59 21.20; H158 0.07 9.24 22.48; H159 0.75 8.34 21.10"}, {"state": "Hdmae", "formula": "C₄H₁₁NO", "bonded_neighbours_Å": {"H1": "O2 0.97"}, "bader_charges_e": {"H1": 0.57, "O2": -1.14, "N5": -1.05}}, {"state": "HF", "formula": "HF", "bonded_neighbours_Å": {"H1": "F2 0.92"}, "bader_charges_e": {"H1": 0.72, "F2": -0.72}}, {"state": "the surface without its Zn atom and 2 F", "formula": "Zn₆₃O₄₈F₃₀", "other_starts_relaxed_by_dft_lie_higher_by_eV": [0.54, 0.57], "bonded_neighbours_Å": {"F141": "Zn113 2.04, Zn101 2.05, Zn132 2.16", "F122": "Zn110 1.92, Zn115 1.98", "Zn113": "O126 1.84, O97 1.94, F124 1.99, F141 2.04", "Zn112": "O127 1.84, O95 1.94, F124 1.99, F106 2.04", "Zn101": "O99 1.93, O79 1.94, O76 1.96, F141 2.05", "Zn135": "O128 1.86, O120 1.96, F139 1.93, F106 2.23", "Zn91": "O78 1.94, O96 1.94, O76 1.95, F106 2.04", "O117": "Zn90 1.93, Zn109 1.94, Zn132 1.97, Zn130 2.05"}, "gap_eV": {"r²SCAN+rVV10": 1.8, "HSE06-D3(BJ)": 3.09}, "dipole_e_Å": 0.03, "positions_Å": "Zn91 -0.54 4.08 14.19; Zn101 1.22 6.85 14.25; Zn112 -2.98 5.39 16.13; Zn113 -1.09 8.41 16.19; O117 2.30 10.07 16.04; F122 2.46 4.15 17.10; Zn135 -1.55 2.36 17.23; F141 0.70 7.43 16.14"}, {"state": "ZnF(dmae)", "formula": "ZnC₄H₁₀NOF", "bonded_neighbours_Å": {"Zn1": "F2 1.76, O3 1.81, N6 2.16"}, "bader_charges_e": {"Zn1": 1.27, "F2": -0.73, "O3": -1.16, "N6": -1.08}, "homo_lumo_gap_eV": {"r²SCAN+rVV10": 4.98, "HSE06-D3(BJ)": 5.88}, "positions_Å": "Zn1 6.74 8.96 9.39; F2 6.35 8.26 10.95; O3 6.59 9.97 7.90; C4 7.73 9.92 7.10; C5 8.47 8.59 7.24; N6 8.65 8.25 8.67; C7 8.89 6.82 8.88; C8 9.71 9.05 9.29; H9 7.46 10.04 6.05; H10 8.42 10.75 7.34; H11 9.44 8.60 6.73; H12 7.86 7.80 6.80; H13 9.84 6.51 8.43; H14 8.09 6.24 8.44; H15 8.92 6.62 9.95; H16 9.74 8.83 10.36; H17 10.68 8.82 8.85; H18 9.50 10.11 9.16"}, {"state": "ZnF₂", "formula": "ZnF₂", "bonded_neighbours_Å": {"Zn1": "F3 1.71, F2 1.71"}, "bader_charges_e": {"Zn1": 1.36, "F3": -0.68}}]}, "run_times": ["r²SCAN+rVV10 relaxation in our DFT code, with the learned potential PET-MAD choosing the steps, 13 runs (141 to 159 atoms): 41 to 189 s each on 16 vCPUs (AMD EPYC, AMD EPYC 9755, Intel Xeon, Intel Xeon 6975P-C).", "r²SCAN+rVV10 single point in our DFT code, with a search for lower electronic states, 13 runs (141 to 159 atoms): 67 to 247 s each on 16 vCPUs (AMD EPYC, AMD EPYC 9755, Intel Xeon, Intel Xeon 6975P-C).", "search for low forms with the learned potential PET-MAD and D3(BJ), 6 runs (141 to 159 atoms): 1,635 to 4,819 s each on 16 vCPUs (AMD EPYC).", "search for low forms with the learned potential PET-MAD and D3(BJ) (144 atoms): 1,918 s on 32 vCPUs (AMD EPYC).", "rev-vdW-DF2 single point in our DFT code, with a search for lower electronic states, 4 runs (141 to 159 atoms): 48 to 143 s each on 16 vCPUs (AMD EPYC, AMD EPYC 9755, Intel Xeon 6975P-C).", "RPBE single point in our DFT code, with a search for lower electronic states, 4 runs (141 to 159 atoms): 33 to 147 s each on 16 vCPUs (AMD EPYC, AMD EPYC 9755, AMD EPYC 9R45).", "HSE06-D3(BJ) single point in our DFT code, with a search for lower electronic states (144 atoms): 15 s on one H200.", "ωB97M-V single point in our DFT code, with a search for lower electronic states (144 atoms): 29 s on one H200.", "HSE06-D3(BJ) single point in our DFT code, with a search for lower electronic states (159 atoms): 21 s on one H100.", "ωB97M-V single point in our DFT code, with a search for lower electronic states (159 atoms): 39 s on one H100.", "search for a molecule's low forms with the learned potential OrbMol-v2, 4 runs (2 to 18 atoms): 10 to 43 s each on 8 vCPUs (AMD EPYC).", "r²SCAN+rVV10 relaxation of a molecule in our DFT code, with the learned potential OrbMol-v2 choosing the steps, 4 runs (2 to 18 atoms): 12 to 26 s each on 16 vCPUs (AMD EPYC).", "r²SCAN+rVV10 single point of a molecule in our DFT code, with a search for lower electronic states, 4 runs (2 to 18 atoms): 30 to 179 s each on 8 vCPUs (AMD EPYC, Intel Xeon).", "rev-vdW-DF2 single point of a molecule in our DFT code, with a search for lower electronic states, 4 runs (2 to 18 atoms): 16 to 104 s each on 8 vCPUs (AMD EPYC, Intel Xeon).", "RPBE single point of a molecule in our DFT code, with a search for lower electronic states, 4 runs (2 to 18 atoms): 9 to 44 s each on 8 vCPUs (AMD EPYC, Intel Xeon).", "HSE06-D3(BJ) single point of a molecule in our DFT code, with a search for lower electronic states (17 atoms): 17 s on one H200.", "ωB97M-V single point of a molecule in our DFT code, with a search for lower electronic states (17 atoms): 19 s on one H200.", "HSE06-D3(BJ) single point of a molecule in our DFT code, with a search for lower electronic states, 2 runs (2 to 3 atoms): 19 to 22 s each on 8 vCPUs (AMD EPYC).", "ωB97M-V single point of a molecule in our DFT code, with a search for lower electronic states, 2 runs (2 to 3 atoms): 60 to 66 s each on 8 vCPUs (AMD EPYC).", "HSE06-D3(BJ) single point in our DFT code, with a search for lower electronic states, 2 runs (141 atoms): 345 to 509 s each on 16 vCPUs (AMD EPYC, Intel Xeon).", "ωB97M-V single point in our DFT code, with a search for lower electronic states, 2 runs (141 atoms): 937 to 1,202 s each on 16 vCPUs (AMD EPYC).", "HSE06-D3(BJ) single point of a molecule in our DFT code, with a search for lower electronic states (18 atoms): 68 s on 16 vCPUs (Intel Xeon 6975P-C).", "ωB97M-V single point of a molecule in our DFT code, with a search for lower electronic states (18 atoms): 99 s on 16 vCPUs (AMD EPYC)."]}